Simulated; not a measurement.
{"formula": "C28H20Cl6FeN4", "space_group": "P-1", "property": "Mössbauer parameters", "of": {"nucleus": "57Fe"}, "method": {"name": "r²SCAN+rVV10", "program": "dft", "known_error": "In our tests its isomer shifts missed 37 measured ones by 0.07 mm/s on average, and its splittings were typically a quarter off, but far more in FeSi, FeP and FeSe and where d orbitals are nearly degenerate."}, "notes": ["The parameters are for atoms at rest. Velocities are for the γ ray of 14.41 keV. The splitting has the sign of eQVzz, for the excited level's tabulated quadrupole moment Q of +160 mb (Stone, IAEA, INDC(NDS)-0833, 2021).", "The isomer shift is against α-iron, at room temperature, from the density at the nucleus by a straight line that is fitted to the measured shifts of 37 sites."], "caution": "The crystal's structure or ground state is in some doubt; see the notes after the results.", "values": {"sites": {"Fe": {"isomer_shift_mm_per_s": 0.4, "quadrupole_splitting_mm_per_s": 1.82, "Vzz_1e21_V_per_m2": 10.8, "asymmetry": 0.28, "Vzz_axis": "at 37° to its shortest bond (to C)"}}}, "structure": {"cell": {"a": 6.2, "b": 8.179, "c": 13.133, "alpha": 83.07, "beta": 85.06, "gamma": 89.95}, "sites": [["N", "2i", 0.0706, 0.6213, 0.8436], ["N", "2i", 0.1464, 0.4919, 0.6997], ["H", "2i", 0.0258, 0.9315, 0.2125], ["H", "2i", 0.1776, 0.7009, 0.4423], ["H", "2i", 0.2052, 0.3738, 0.5718], ["H", "2i", 0.2492, 0.2464, 0.8775], ["H", "2i", 0.3242, 0.7461, 0.719], ["H", "2i", 0.3446, 0.8257, 0.9184], ["H", "2i", 0.3988, 0.3341, 0.0136], ["H", "2i", 0.3951, 0.9761, 0.0881], ["H", "2i", 0.4641, 0.611, 0.3129], ["H", "2i", 0.4535, 0.5273, 0.8489], ["Fe", "1a", 0, 0, 0], ["C", "2i", 0.0055, 0.4616, 0.229], ["C", "2i", 0.0199, 0.7525, 0.9956], ["C", "2i", 0.0596, 0.8826, 0.1401], ["C", "2i", 0.0683, 0.3353, 0.082], ["C", "2i", 0.0799, 0.4094, 0.6279], ["C", "2i", 0.0867, 0.2104, 0.9084], ["C", "2i", 0.1372, 0.6328, 0.3807], ["C", "2i", 0.2294, 0.4986, 0.2309], ["C", "2i", 0.231, 0.8263, 0.9853], ["C", "2i", 0.2557, 0.9054, 0.0743], ["C", "2i", 0.293, 0.3711, 0.0764], ["C", "2i", 0.2931, 0.5852, 0.3098], ["C", "2i", 0.3549, 0.8491, 0.6588], ["C", "2i", 0.3738, 0.4494, 0.1514], ["Cl", "2i", 0.1024, 0.9092, 0.613], ["Cl", "2i", 0.4674, 0.2165, 0.4407], ["Cl", "2i", 0.475, 0.0128, 0.7122]], "relaxed_in": "r²SCAN+rVV10", "starting_structure": "a measured one from the Crystallography Open Database"}, "ground_state": {"method": "r²SCAN+rVV10", "program": "dft", "energy_above_hull_meV_per_atom": 345, "magnetic_order": "none"}, "notes_on_the_results": {"notes": ["By Löwdin's projections, Fe's d orbitals hold 6.87 electrons, and dxy + dx²−y² − (dxz + dyz)/2 − dz² is +0.60, with z along the axis of Vzz. These counts move charge from anions to cations, so they compare only between sites with like neighbours, and to about 0.03 electron. A positive imbalance makes Vzz more positive, but uneven p orbitals, which aren't counted, often outweigh it.", "The remaining notes are on the crystal's structure and ground state.", "In our tests on crystals of molecules, so narrow a gap in r²SCAN+rVV10 was typically 40 to 50% narrower than HSE06's."]}, "run_times": {"this_property": ["r²SCAN+rVV10 single point with electric field gradients (59 atoms, 60 k-points): 48 s on 16 vCPUs (Intel Xeon).", "r²SCAN+rVV10 single point (59 atoms, 60 k-points): 71 s on 16 vCPUs (Intel Xeon).", "Together these used 32 vCPU-minutes."]}}